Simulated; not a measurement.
{"formula": "K2NaH3", "space_group": "P-3m1", "property": "orbital make-up of the electronic states", "method": {"name": "r²SCAN, with Löwdin's projections of the states", "program": "our DFT code", "known_error": "In our tests on 61 crystals, our DFT code and VASP agreed within 0.05 eV on a centre and 1 point on a share nine times in ten, but another choice of orbitals often changes a share by 10 to 60% of itself, and typically moves a centre by 0.1 eV, or by 0.3 for an early metal's d and 0.7 for a metal's p."}, "notes": ["Our DFT code projects the states on free atoms' orbitals, made orthogonal by Löwdin's method, and our own script averages over energy, so counts and shares are approximate.", "A shell's centre is the mean energy of the middle 80% of its filled states, over all its element's atoms, and its marks are the means around their 10% and 90% points. Its count includes its share of the bonds, so a formally empty shell has one too.", "Energies are from the valence-band top, and states are counted down to −12 eV, or −17 for K 3p. A shell may have gaps between its marks, so its centre is a mean and needn't be a level. Weight in a distant band can pull a mark far out, and the centre too.", "The shares of the highest filled and the lowest empty state are means over any states that are degenerate with them. Those within 0.3 eV can differ, since a flatter band nearby can outweigh that state.", "The remaining notes are on the crystal's structure and ground state.", "The gap in r²SCAN is typically 20 to 30% too narrow, by our tests."], "caution": "Some of these results are doubtful; see the notes after them.", "values": {"filled_shells": {"K 3p": {"electrons_per_atom": 6.0, "centre_eV": -12.89, "lower_mark_eV": -13.1, "upper_mark_eV": -12.8}, "H 1s": {"electrons_per_atom": 1.6, "centre_eV": -0.44, "lower_mark_eV": -1.3, "upper_mark_eV": -0.1}}, "shares_within_0.3_eV_of_the_valence_band_top_percent": {"H 1s": 92, "the rest": 8}, "shares_within_0.3_eV_of_the_conduction_band_bottom_percent": {"H 1s": 3, "the rest": 97}, "shares_of_the_highest_filled_state_percent": {"H 1s": 90, "the rest": 10}, "shares_of_the_lowest_empty_state_percent": {"the rest": 100}}, "structure": {"cell": {"a": 3.788, "c": 9.41}, "sites": [["K", "2d", "1/3", "2/3", 0.3217], ["Na", "1a", 0, 0, 0], ["H", "1b", 0, 0, 0.5], ["H", "2d", "1/3", "2/3", 0.8582]], "relaxed_in": "r²SCAN", "starting_structure": "a calculated one from the Open Quantum Materials Database"}, "ground_state": {"method": "r²SCAN", "program": "our DFT code", "energy_above_hull_meV_per_atom": 31, "magnetic_order": "none"}, "notes_on_the_results": {"notes": ["The highest energy at which K 3p holds most of the states is −12.72 eV, and the next band begins 10.30 eV above that.", "The rest of the states lies in shells that aren't named, such as most elements' outer s, or in no orbital, as between the atoms. At the conduction-band bottom it is so large that the named shells are a poor description. Most metals' empty p shells aren't projected on, so their neighbours' counts and shares take in part of that weight."]}, "run_times": {"this_property": ["Our DFT code, r²SCAN single point with density of states (6 atoms, 192 k-points, 1,734-point k-mesh for the density of states): 12 s on 4 vCPUs (Intel Xeon)."]}}